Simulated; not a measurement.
{"formula": "CaY4Se5", "space_group": "R-3m", "property": "relaxed structure and formation energy", "method": {"name": "r²SCAN", "program": "dft", "known_error": "On compounds other than oxides and halides in our tests, it missed measured formation enthalpies by 0.06 eV per atom and volumes by 1.6% on average. Its competing phases and elements may have used any of our builds. Put on one zero, their energies agreed within 0.13 meV per atom in nine of ten, but about one magnetic run in fifty ended in another state."}, "notes": ["A learned potential took the relaxation's first steps, and DFT finished it. No distortion of lower symmetry was looked for, except any that an order of spins or orbitals brings, so the crystal may be unstable against one.", "The hull is built from a list of measured and predicted phases of these elements, in the same method. Most of those were relaxed by a learned potential and then loosely by DFT, which in a few left the potential's cell as it was.", "In our tests the cohesive energies of 22 transition metals missed by 0.4 eV per atom on average, and a compound carries its elements' errors in proportion.", "The states at the Fermi level are averaged over about 0.1 eV.", "A label such as Y1 counts that element's sites, in the structure's order.", "The formation energy is relative to fcc Ca, hcp Y (ferromagnetic in r²SCAN, unlike the real metal; the moments lower that metal by about 40 meV per Y atom) and trigonal Se.", "Our list of phases has no other structure of this formula, so none was compared."], "values": {"formation_energy_eV_per_atom": -2.073, "energy_above_hull_meV_per_atom": 1, "cohesive_energy_eV_per_atom": 5.19, "band_gap_eV": 0.0, "states_at_fermi_level_per_eV_per_atom": 0.37, "unenhanced_sommerfeld_coefficient_mJ_per_K2_per_mol_of_atoms": 0.86, "density_g_per_cm3": 5.41, "volume_Å3_per_atom": 24.28, "magnetic_order": "none", "dimensions_of_bonding": 3, "is_polar": false, "nearest_neighbours_Å": {"Y–Se": 2.84, "Ca–Se": 2.93}, "neighbours": {"Ca": "6 Se at 2.93 Å [CaSe₆ octahedron]", "Y1": "6 Se (3 at 2.84 and 3 at 2.93 Å) [YSe₆ octahedron]", "Y2": "6 Se (3 at 2.84 and 3 at 2.94 Å) [YSe₆ octahedron]", "Se1": "6 Y at 2.93 Å", "Se2": "6 Y at 2.84 Å", "Se3": "3 Ca at 2.93 Å and 3 Y at 2.94 Å"}, "shortest_distances_of_other_pairs_Å": {"Y–Y": 3.94}, "lowest_mixture_of_other_formulas": [{"formula": "CaY2Se3", "space_group": "P-3m1", "share_of_atoms": 0.6, "formation_energy_eV_per_atom": -2.117, "structure_is_from": "OQMD"}, {"formula": "YSe", "space_group": "P6_3/mmc", "share_of_atoms": 0.4, "formation_energy_eV_per_atom": -2.01, "structure_is_from": "OQMD"}], "energy_above_that_mixture_meV_per_atom": 1}, "structure": {"cell": {"a": 4.102, "c": 49.981}, "sites": [["Ca", "3a", 0, 0, 0], ["Y", "6c", 0, 0, 0.201], ["Y", "6c", 0, 0, 0.4028], ["Se", "3b", 0, 0, 0.5], ["Se", "6c", 0, 0, 0.1008], ["Se", "6c", 0, 0, 0.2988]], "relaxed_in": "r²SCAN", "before_relaxation": {"source": "a guess, made by putting other elements into another crystal's structure, and relaxing or resizing it with learned potentials", "space_group": "R-3m", "cell": {"a": 4.089, "c": 50.303}, "sites": [["Ca", "3a", 0, 0, 0], ["Y", "6c", 0, 0, 0.2001], ["Y", "6c", 0, 0, 0.4029], ["Se", "3b", 0, 0, 0.5], ["Se", "6c", 0, 0, 0.101], ["Se", "6c", 0, 0, 0.2986]]}}, "notes_on_the_results": {"notes": ["Through its 6 Se, Ca shares edges with 6 Ca and 6 Y, and corners with 6 Y. Through its 6 Se, Y1 shares edges with 12 Y, and corners with 6 Y (Y–Se–Y 180°). Through its 6 Se, Y2 shares edges with 3 Ca and 9 Y, and corners with 3 Ca and 3 Y (Y–Se–Y 180°).", "The YSe in the mixture lies 3 meV per atom below a measured form, which is in space group Fm-3m (COD 1538958).", "The relaxed crystal is itself among the listed phases, one built by analogy with a form of SmY₄Se₅.", "No lower state came from starting with parallel spins."]}, "run_times": {"relaxation_and_ground_state": ["The learned potential PET-MAD, first guess at the structure, which DFT may not use (10 atoms): 18 s on 4 vCPUs (AMD EPYC).", "r²SCAN single point, 5 runs (10 atoms): from 9 s (169 k-points, light settings) to 18 s (169 k-points, spin-polarised, light settings) on 4 vCPUs (AMD EPYC), summing to 66 s.", "r²SCAN relaxation (10 atoms, 196 k-points, 5 steps): 11 s on 16 vCPUs (AMD EPYC).", "r²SCAN single point with band energies (10 atoms, 200 k-points, bands at 111 k-points): 14 s on 16 vCPUs (AMD EPYC).", "Together these used 12 vCPU-minutes."]}}